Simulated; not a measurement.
{"property": "adsorption energy", "adsorbate": "pyrrole", "adsorbate_name": "pyrrole", "adsorbate_formula": "C4H5N", "surface": "bare Cu₂O(111)", "series": ["Adsorption of aromatic rings on bare Cu₂O(111), changing the ring", "Adsorption of pyrrole on bare oxides, changing the oxide"], "definition": "The energy of the slab with one adsorbate, less those of the relaxed clean slab and the free adsorbate, so that a negative one means binding. It has no zero-point, thermal or spin–orbit term.", "method": "Plane-wave PAW DFT, with a dipole correction and Gaussian smearing of 0.01 eV, extrapolated to none. r²SCAN+rVV10 relaxed the slabs at a cutoff of 570 eV with the Γ point. rev-vdW-DF2, RPBE-D3, HSE06-D3 and ωB97M-V are self-consistent single points on those structures, at 510 eV (570 for ωB97M-V). D3 is the dftd3 library's, with zero damping for RPBE and Becke–Johnson damping for HSE06. The free adsorbate is in a box, at Γ, relaxed from a conformer that the learned potential OrbMol chose. The DFT code's cutoffs are the middle of a smooth edge, and its single points have its search for lower electronic states. The slab's runs have no spin, and that with the adsorbate was tested for a magnetic state.", "slab": "The slab was cut from the bulk crystal, with 4 trilayers, of which the lowest 2 are held. Its back is bare and relaxed. Its cell has 32 O and 64 Cu, and one adsorbate on one side, which is 0.81 per nm².", "search": "The learned potential PET-MAD with D3 and another learned potential proposed poses from 240 starts and 64 further moves. DFT took a few steps in 10 trials, and went on to relax 5. The search was for the whole molecule, and didn't look for its reactions, whose products may lie much lower. Starts were put in contact, so a barrier may lie between the gas and a structure here.", "known_errors": "Against 25 measured energies of small molecules on bare MgO, TiO₂ and ZnO, r²SCAN+rVV10 passed our check. It missed them by 0.12 eV on average (20% of their mean), always binding too strongly, and changes between like cases by 0.08 eV (23%). The other methods' errors in the energies were 9% in rev-vdW-DF2, 17% in RPBE-D3, 24% in HSE06-D3 and 19% in ωB97M-V. In 76 adsorptions of molecules on silicon and, less often, its oxide and nitride, mostly weak ones, the mean differences from our values corrected to CCSD(T) were 8% (0.05 eV) for r²SCAN+rVV10, 10% for rev-vdW-DF2, 12% for ωB97M-V, 15% for RPBE-D3 and 17% for HSE06-D3. In 70 random cases, two searches that were at least as thorough as this one differed by over 0.05 eV in five (by up to 1.2 eV, or about 50%), and in a sixth only one of them found a minimum with the molecule whole. So a lower structure is missed in a few per cent or more. In 25 cases, 1.3 to 2 times the area moved the energy by 0.02 eV on average (1%), and 0.19 at most. In 27 cases on nine crystalline faces, a slab half as thick again moved it by 0.01 eV on average (1%) and 0.08 at most, but on rutile TiO₂(110) the thickness moved it by up to 0.3 eV (12%).", "notes": ["This is the stoichiometric face, whose singly bonded Cu have sunk sideways, 1.6 Å from their sites, and move easily. A face without them may be more stable, and wasn't tried.", "The energies here count from a higher, metastable form."], "adsorption_energy_eV": {"r²SCAN+rVV10": -1.7, "rev-vdW-DF2": -1.51, "RPBE-D3": -1.65, "HSE06-D3": -1.72, "ωB97M-V": -1.76}, "agreement": "The 5 functionals agree on the sign. They span 0.25 eV, or 15% of r²SCAN+rVV10's value.", "log10_of_the_desorption_rate_per_s": {"about": "Only an estimate, which takes the binding energy for the barrier. Its prefactor of 1e16 per second is assumed, and could be off by two or three powers of ten. Each 0.1 eV of error in the energy is about another, and r²SCAN+rVV10 mostly binds too strongly, so the true rate is probably higher, and may lie outside the range. A reaction may come first.", "150 °C": {"r²SCAN+rVV10": -4, "range_over_the_functionals": [-5, -2]}, "300 °C": {"r²SCAN+rVV10": 1, "range_over_the_functionals": [1, 3]}}, "in_r²SCAN+rVV10": {"geometry": {"about": "A bond here is a distance within 0.4 Å of the sum of two covalent radii, or 0.3 Å with H.", "binding": "2 of its C are each bonded to 1 Cu of the surface. It donates 1 hydrogen bond.", "bonds_to_the_surface": {"adsorbate C (which had bonds to 2 C and 1 H) to surface Cu (which had bonds to 1 O)": {"ang": [2.1], "bond_index_ICOBI": [0.25]}, "adsorbate C (which had bonds to 1 C, 1 H and 1 N) to surface Cu (which had bonds to 1 O)": {"ang": [2.12], "bond_index_ICOBI": [0.22]}}, "hydrogen_bonds_ang": [{"adsorbate N–H···O": 2.0}], "height_of_its_lowest_C_over_the_outermost_O_ang": 1.54, "its_most_changed_bonds_free_and_adsorbed_ang": {"C–C": [[1.374, 1.411], [1.418, 1.435], [1.375, 1.37]], "N–H": [[1.003, 1.019]]}, "largest_move_in_the_slab_but_for_H_ang": {"Cu": 1.91}, "shortest_distance_to_its_periodic_images_ang": 7.77}, "parts_of_the_energy_eV": {"straining_the_slab": 0.46, "straining_the_adsorbate": 0.17, "joining_the_two_in_those_shapes": -2.33}, "rVV10's_term_within_the_whole_eV": -0.36, "bader_charges_e": {"net_on_the_adsorbate's_atoms": 0.12, "at_its_closest_bonds_before_and_after": {"adsorbate C (which had bonds to 2 C and 1 H)": [-0.02, -0.12], "adsorbate C (which had bonds to 1 C, 1 H and 1 N)": [0.39, 0.34], "surface Cu (which had bonds to 1 O)": [0.32, 0.54]}}, "dipole_of_the_free_adsorbate_debye": 1.89, "shift_of_the_vacuum_level_on_adsorption_eV": -0.76, "other_relaxed_structures": [{"binding": "Its N is bonded to 1 Cu of the surface.", "closest_bonds": ["adsorbate N (which had bonds to 2 C and 1 H) to surface Cu (which had bonds to 1 O), 1.99 Å"], "energy_from_the_same_zero_eV": -1.2}], "structure": {"about": "In Å, from the slab's nearest atom, with z along the outward normal.", "cell_ang": [[11.965, 0.0, 0.0], [-5.982, 10.362, 0.0], [0.0, 0.0, 30.0]], "adsorbate": ["C -4.04 1.24 1.76", "C -4.06 -0.13 2.19", "C -2.76 -0.54 2.30", "N -1.93 0.51 1.99", "C -2.68 1.60 1.63", "H -4.86 1.94 1.82", "H -4.94 -0.72 2.38", "H -2.35 -1.51 2.53", "H -0.96 0.39 1.71", "H -2.24 2.58 1.55"], "nearest_atoms_of_the_slab": ["O 0.00 0.00 0.00", "Cu -3.57 1.36 -0.28", "O -6.38 -0.68 0.10", "O -3.46 4.49 0.08", "Cu -1.88 4.09 -0.71", "Cu -1.48 -0.82 -0.71", "Cu 0.01 1.68 -0.68", "Cu -4.97 3.72 -0.51", "Cu -4.77 -1.19 -0.55", "Cu -6.52 0.99 -0.59", "O -6.51 2.80 -0.96", "O -0.13 3.51 -0.93", "O -3.04 -1.76 -0.93", "Cu 1.27 -1.14 -0.56", "Cu -3.05 -3.55 -0.48", "O -3.39 1.53 -2.14"]}}, "orbital_levels_from_the_vacuum_eV": {"about": "A thin slab's edges differ from a thick crystal's, and may be those of either face. An empty level within 1.2 eV of the vacuum is left out.", "r²SCAN+rVV10": {"clean_slab_over_the_whole_zone": {"highest_filled": -5.16, "lowest_empty": -4.29}, "free_adsorbate": {"highest_filled": -5.29}, "with_the_adsorbate_on_the_mesh": {"highest_filled": -4.44, "lowest_empty": -3.54, "shares_of_those_on_the_adsorbate": [0.0, 0.01]}}, "HSE06": {"clean_slab_over_the_whole_zone": {"highest_filled": -5.8, "lowest_empty": -3.76}, "free_adsorbate": {"highest_filled": -5.79}, "with_the_adsorbate_on_the_mesh": {"highest_filled": -5.08, "lowest_empty": -3.0, "shares_of_those_on_the_adsorbate": [0.0, 0.01]}}}, "runs_below": "They are those on the slab with its adsorbate, and any that ran out of memory. The references' had like inputs, and are left out with their warnings. The first steps were stopped after six on purpose, which the DFT code can call a failure.", "run_times": ["relaxations with a learned potential, and not DFT (106 atoms): 40 s on one shared H100.", "search for poses with the learned potential PET-MAD-S 1.6.0 and D3 (106 atoms): 1,704 s on 16 vCPUs (AMD EPYC).", "r²SCAN+rVV10 first steps from several poses in the DFT code, 3 runs (106 atoms): 957 to 1,937 s each on 8 vCPUs (Intel Xeon).", "r²SCAN+rVV10 relaxation, 5 runs (106 atoms): 137 to 832 s each on 8 vCPUs (AMD EPYC, Intel Xeon).", "r²SCAN+rVV10 single point, 3 runs (106 atoms): 455 to 1,530 s each on 8 vCPUs (AMD EPYC, Intel Xeon).", "rev-vdW-DF2 and RPBE single points (106 atoms): 58 s on 8 vCPUs (AMD EPYC).", "HSE06 single point (106 atoms): 670 s on 8 vCPUs (AMD EPYC).", "run in the DFT code that needed more memory: 1,085 s on 8 vCPUs (AMD EPYC).", "ωB97M-V single point (106 atoms): 1,885 s on 16 vCPUs (Intel Xeon)."]}